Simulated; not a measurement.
{"formula": "AuRhF6", "space_group": "R-3", "property": "effective masses", "method": {"name": "r²SCAN without spin–orbit coupling or phonons, as the bare bands' conductivity masses, averaged over each edge's carriers at 300 K", "program": "The DFT code and BoltzTraP2 26.3.1", "known_error": "We have no test on magnets, whose masses depend strongly on the functional."}, "notes": ["A carrier's mass is the harmonic mean over directions.", "The distance to the next band is the least at one k-point, among the states within 0.1 eV of the edge.", "A density-of-states mass is that of one band with both spins which would hold as many carriers.", "Spin–orbit coupling on its heavy atoms can change the masses markedly.", "The moments are held in their order, which a real crystal may have lost at 300 K. Another order, even of nearly the same energy, can halve or double a heavy mass.", "Coordinates of k are in the reciprocal axes of the conventional cell.", "The remaining notes are on the crystal's structure and ground state.", "The magnetic orders were compared without spin–orbit coupling, which is strong on Rh, and can change which is lowest.", "r²SCAN can choose the wrong magnetic order, or give one to a crystal that really has none."], "caution": "Some of these results are doubtful; see the notes after them.", "structure": {"cell": {"a": 5.013, "c": 14.342}, "sites": [["Au", "3a", 0, 0, 0], ["Rh", "3b", 0, 0, 0.5], ["F", "18f", 0.0126, 0.3225, 0.4212]], "relaxed_in": "r²SCAN", "starting_structure": "a calculated one, made by putting other elements into a structure from the Materials Project or the Crystallography Open Database and relaxing it with the learned potential PET-OMat"}, "values": {"electron_mass_mₑ": 2.3, "electron_masses_by_direction_mₑ": {"in the ab plane": 3.5, "along c": 1.4}, "electron_density_of_states_mass_mₑ": 7.3, "effective_density_of_conduction_states_at_300_K_per_cm3": 5e+20, "conduction_bottom_at": "zone-boundary point k = (0.5, 0, 0.5)", "distance_to_the_next_conduction_band_of_its_spin_eV": 0.0, "distance_to_the_conduction_bottom_of_the_other_spin_eV": 1.71, "hole_mass_mₑ": 2.7, "hole_masses_by_direction_mₑ": {"in the ab plane": 2.9, "along c": 2.4}, "hole_density_of_states_mass_mₑ": 9.1, "effective_density_of_valence_states_at_300_K_per_cm3": 6.9e+20, "valence_top_at": "zone-boundary point k = (0.5, 0, 0.5)", "distance_to_the_next_valence_band_of_its_spin_eV": 0.0, "distance_to_the_valence_top_of_the_other_spin_eV": 0.08}, "ground_state": {"method": "r²SCAN", "program": "dft", "energy_above_hull_meV_per_atom": 51, "magnetic_order": "ferromagnetic"}, "notes_on_the_results": {"notes": ["The gap of these bands, 0.51 eV, is well under HSE06's, 1.48, so their edges may be other states than the real ones, or have other shapes.", "The remaining notes are on the crystal's structure and ground state.", "Without a U, the gap in r²SCAN of a compound with moments on an open d shell can be several times too narrow."]}, "run_times": {"this_property": ["r²SCAN single point with band energies, 5 runs (8 atoms, 8×8×8 k-mesh, spin-polarised): from 10 s (bands at 78 k-points) to 21 s (bands at 320 k-points) on 16 vCPUs (AMD EPYC), summing to 74 s.", "r²SCAN single point with band energies (8 atoms, 8×8×8 k-mesh, bands at 1 k-point, spin-polarised): 17 s on 4 vCPUs (AMD EPYC).", "BoltzTraP2, band interpolation and Boltzmann transport (8 atoms, 8 bands, 593 irreducible k-points): 13 s on 4 vCPUs (AMD EPYC).", "Together these used 22 vCPU-minutes."]}}